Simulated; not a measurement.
{"formula": "ZrBe", "space_group": "Cmcm", "property": "magnetic ground state among collinear orders", "method": {"name": "r²SCAN", "program": "dft", "known_error": "On metals with no moment on V to Ni or in an f shell in our tests, it told rightly whether a magnet has a net moment or is an antiferromagnet in 4 of 7, gave moments to 7 of 18 that have no magnetic order, and made weak magnets' moments several times too large. Its competing phases and elements may have used one too. Put on one zero, their energies agreed within 0.13 meV per atom in nine of ten, but about one magnetic run in fifty ended in another state."}, "notes": ["The moments are spins alone, and a site's is that within a sphere whose radius is about 0.4 of its atom's shortest bond.", "r²SCAN can give a metal moments that are too large, or that the real one lacks, and can choose the wrong order."], "caution": "Some of these results are doubtful; see the notes after them.", "values": {"magnetic_order": "antiferromagnetic", "kind_of_order_is_decided_in_this_method": false, "net_moment_μB_per_formula_unit": 0.0, "site_moments_μB": {"Zr": [0.2, -0.2]}, "list_of_orders": [{"order": "the ground state's order (spins opposed in all of the Zr–Zr pairs at 3.62 Å and all at 4.93 Å)", "energy_meV_per_magnetic_atom": -2.6}, {"order": "parallel spins", "energy_meV_per_magnetic_atom": 0}, {"order": "spins opposed in all of the Zr–Zr pairs at 3.62 Å (0.2 μB on only half of the Zr)", "energy_meV_per_magnetic_atom": 15.1}, {"order": "no moments", "energy_meV_per_magnetic_atom": 24}]}, "structure": {"cell": {"a": 3.348, "b": 10.267, "c": 3.778}, "sites": [["Zr", "4c", 0, 0.1495, 0.25], ["Be", "4c", 0, 0.441, 0.25]], "relaxed_in": "r²SCAN", "starting_structure": "a calculated one from the Open Quantum Materials Database"}, "ground_state": {"method": "r²SCAN", "program": "dft", "energy_above_hull_meV_per_atom": 64}, "notes_on_the_results": {"notes": ["By their coarse meshes of k-points, the list's energies can be several meV off.", "Another structure of this formula, one built by analogy with a form of ZrZn, in space group Pm-3m, lies 32 meV per atom below the crystal.", "The magnetic order is undecided, since the lowest states are too close to rank with confidence. One of them has a net moment of 0.6 μB per formula unit, and the values are for another. Spins are parallel out to 3.35 Å, and opposed in all of the Zr–Zr pairs at 3.60 Å and in none at 3.78 Å. The spins form (010) layers 2.1 to 3.1 Å apart, two up and two down.", "This is the lowest state found from 11 collinear starts. The list's distances and energies, per Zr, are from rougher runs with fewer k-points, on the structure relaxed from parallel spins. With the two compared states relaxed and with the full k-points, this state lies 0.9 meV per Zr below parallel spins."]}}